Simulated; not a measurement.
{"material": "amorphous Sb₂₃Ge₇Se₄₆Te₂₄", "nominal_atomic_percent": {"Ge": 7.0, "Sb": 23.0, "Se": 46.0, "Te": 24.0}, "how_its_cells_were_made": "A learned potential (a NEP) cooled 6 melts of about 100 atoms (starting temperature 1200 K) at 0.7 K/ps, under 0.3 GPa, and another, PET-MAD, annealed them. VASP, in r²SCAN+rVV10 without spin, then relaxed each glass's atoms and volume at 0 K. The melts were cooled under a load, which was chosen to bring six trial glasses near their measured densities. So fast a quench leaves more disorder than a real glass has, and the composition may really crystallise or unmix.", "cell": "Number 5 of 6. One cell's values scatter about the glass's.", "atoms_in_the_cell": {"Ge": 7, "Sb": 22, "Se": 44, "Te": 23}, "structure": {"method": "A learned potential's quench, last relaxed in r²SCAN+rVV10 by our DFT code.", "cubic_cell_side_angstrom": 14.491, "positions_angstrom": {"Ge": [[8.56, 7.13, 6.49], [2.21, 11.62, 11.36], [6.31, 4.31, 11.49], [9.89, 7.55, 2.85], [2.65, 5.54, 11.69], [11.58, 2.01, 12.15], [9.37, 8.82, 9.76]], "Sb": [[7.94, 13.47, 3.63], [5.72, 1.24, 1.41], [3.24, 9.01, 13.75], [7.46, 0.43, 11.47], [12.55, 14.44, 5.89], [5.52, 4.3, 3.45], [11.1, 12.67, 1.3], [11.45, 2.76, 8.75], [13.26, 10.74, 3.78], [9.53, 4.82, 12.47], [4.73, 0.44, 7.13], [12.49, 7.82, 11.42], [6.03, 7.73, 1.83], [14.04, 1.06, 1.02], [12.58, 5.08, 6.01], [0.54, 11.59, 7.84], [6.14, 3.99, 7.47], [11.34, 3.5, 2.35], [6.63, 12.06, 0.3], [8.86, 13.7, 7.76], [2.57, 3.42, 6.0], [11.11, 10.86, 7.34]], "Se": [[13.46, 3.59, 0.84], [1.83, 12.36, 13.69], [4.74, 5.57, 1.31], [8.29, 4.35, 10.17], [10.29, 7.29, 8.14], [11.72, 6.1, 3.18], [10.61, 0.85, 10.29], [3.71, 2.46, 8.39], [12.29, 13.06, 8.1], [8.28, 6.34, 1.67], [0.96, 11.74, 4.84], [13.62, 1.5, 8.05], [3.5, 2.72, 3.01], [2.45, 9.76, 7.75], [3.48, 9.62, 11.22], [1.65, 3.35, 11.85], [12.43, 3.93, 11.01], [7.45, 12.4, 5.97], [7.19, 0.92, 8.81], [0.91, 6.71, 10.6], [12.7, 6.29, 13.59], [7.16, 5.05, 13.54], [2.42, 6.51, 13.84], [6.5, 7.83, 7.47], [5.85, 8.71, 13.9], [9.22, 8.73, 4.8], [11.28, 12.17, 4.59], [11.71, 0.57, 2.24], [7.44, 2.84, 2.39], [9.9, 2.41, 13.71], [5.4, 13.94, 3.33], [10.76, 9.26, 1.34], [4.11, 5.5, 6.7], [4.71, 5.82, 10.51], [8.2, 4.94, 5.76], [7.77, 14.41, 0.32], [2.03, 0.48, 6.24], [12.94, 3.05, 4.46], [6.18, 2.08, 5.67], [13.4, 9.67, 7.12], [7.95, 11.14, 2.4], [13.64, 12.0, 1.47], [10.95, 10.55, 10.0], [14.48, 11.41, 10.57]], "Te": [[5.97, 12.49, 11.31], [13.46, 0.31, 12.81], [0.93, 6.94, 8.0], [3.44, 7.41, 4.51], [1.58, 5.34, 3.61], [13.67, 9.91, 12.96], [7.12, 9.84, 8.92], [3.45, 13.46, 10.06], [8.5, 11.3, 12.83], [2.24, 2.44, 14.19], [14.4, 7.06, 5.07], [0.23, 4.21, 7.83], [9.99, 1.19, 6.1], [1.53, 14.1, 3.93], [5.16, 2.01, 11.73], [9.71, 7.96, 12.18], [3.41, 14.36, 13.96], [13.07, 8.2, 0.73], [5.17, 10.03, 4.75], [4.28, 11.38, 7.05], [3.81, 11.04, 2.58], [2.11, 8.79, 2.4], [10.89, 13.02, 12.97]]}}, "density": {"method": "The volume that VASP's r²SCAN+rVV10 gave after the learned potential's quench.", "known_error": "It was about 4% under the measured density in 32 chalcogenide glasses and films.", "g_per_cm3": 5.24}, "thermal_conductivity": {"method": "Calculated by the harmonic theory of Allen and Feldman, in r²SCAN+rVV10 without spin, by our plane-wave PAW DFT code. That relaxed the cell's atoms again at its volume, to 0.003 eV/Å, and found its force constants by perturbation theory, at 300 eV and Γ. They were interpolated to 4×4×4 wavevectors, with the long-ranged forces of the Born charges. A mode's diffusivity sums its couplings to the others by the heat flux, and we gave that sum's delta function a Gaussian's standard deviation of 0.33 meV, which is four spacings of the lower half of the modes. The modes have Bose–Einstein statistics, and the structure is frozen at every temperature. Anharmonicity, the long free paths of sound waves, any electrons' heat and a film's interfaces are left out.", "known_error": "It usually reads low, and it failed its check on changes. For about 35 chalcogenide glasses and films at room temperature, it gave a median of about 0.75 of the measured value, and 0.6 to 1.15 for eight in ten. Most bulk selenides read about 0.7, as did Ge₂Sb₂Te₅, the best-measured film, while one laboratory's films and two Te-rich glasses mostly read high. It followed the changes among bulk Ge–Ga–Se glasses, but among like tellurides it did worse than assuming none. Other temperatures are unchecked, and many such glasses soften or crystallise below 600 K.", "cautions": ["Some of these results are doubtful; see the notes after them."], "at_300_k_w_per_m_k": 0.154, "along_x_y_and_z_at_300_k_w_per_m_k": [0.134, 0.165, 0.163], "by_temperature_w_per_m_k": {"100 K": 0.142, "150 K": 0.149, "200 K": 0.152, "250 K": 0.153, "300 K": 0.154, "400 K": 0.155, "500 K": 0.155, "600 K": 0.155}, "notes_on_the_results": {"cautions": ["In this cell, some interpolated modes away from Γ are imaginary, and are left out."]}}, "dielectric_response": {"method": "Perturbation theory in r²SCAN+rVV10 by our DFT code, on one shifted k-point, with the ions' part from the harmonic modes at Γ. One soft mode can dominate that part in a cell.", "known_error": "These weren't checked against measurements, and defect levels in a quenched cell's gap can inflate them. In 99 chalcogenide cells the electronic constant was a median 6% above that of a method in VASP, and the static one 9%. In this cell, the program warned that the k-points may be too few for this response.", "electronic_dielectric_constant": 12.0, "static_dielectric_constant": 26.4, "mean_born_charges_e": {"Ge": 2.83, "Sb": 3.15, "Se": -1.97, "Te": -0.11}}, "run_times": ["r²SCAN+rVV10 relaxation, perturbation theory with a field and Allen–Feldman sums in our DFT code (96 atoms): 1,156 s on 16 vCPUs (AMD EPYC)."]}